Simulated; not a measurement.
{"guest": "Ta", "face": "Nb(110)", "about": "Ta in place of Nb, from the face inwards. That bears on whether it gathers at the face of a growing film of Nb, or is buried in it.", "method": "Plane-wave PAW DFT in VASP 6.6.1, with its usual datasets at 450 eV. rev-vdW-DF2 made the structures, from the proposals of the learned potential PET-MAD. RPBE, BEEF-vdW and r²SCAN+rVV10 are single points on those, with all lengths scaled to each one's own lattice. The face is an ideal one, in a small cell with no other defect, and energies are electronic unless they say otherwise. The slab is Nb48, 11.6 Å thick with its lowest 16 atoms held, in a cell of 0.61 nm² by 25.1 Å. Its k-mesh is 3×3 for structures and 4×4 shifted for energies, which are extrapolated from a Gaussian smearing of 0.2 eV, and have a dipole correction. The slab's runs have no spin, and each state was tested for a magnet from one start in rev-vdW-DF2. Against rev-vdW-DF2's, lengths are +1.2% in RPBE, +0.8% in BEEF-vdW, +0.1% in r²SCAN+rVV10. The guest is counted from solid Ta, and the atom that it replaces from solid Nb.", "search": "One Nb atom was replaced in each of 3 of its planes. At each site, PET-MAD relaxed 32 starts up to 1.5 Å off the site, and DFT the lowest one or two that stayed within 2.4 Å of it and left the other atoms on theirs. Any structure in which whole planes of the film had slid was set aside, even if lower, since these values are for the unfaulted film. The guest may be lower between the atoms, on top of the face, or where a neighbour has filled the site, none of which is sought here, and nor is any barrier.", "known_errors": ["Our check against measurements, mostly quoted ones, had only lone atoms in pure metals, with no halogen and only two on a lattice site. It added the interstitials' zero-point energies. For the deepest H's energy against the enthalpy of solution in the bulk, in 14 cases (H), rev-vdW-DF2 was off by a mean 0.11 eV (24% of their mean size), and by 21% in the changes between them, which met our mark. The first figure is 42% in RPBE, 52% in BEEF-vdW and 23% in r²SCAN+rVV10. For the face's state against the deepest, beside the enthalpy of segregation, in 15 cases (C, S, Si and H), rev-vdW-DF2 was off by a mean 0.29 eV (23% of their mean size), and by 56% in the changes between them, which missed our mark. The first figure is 25% in RPBE, 25% in BEEF-vdW and 30% in r²SCAN+rVV10. Those on a lattice site were off by 0.70 eV (50%) and 0.75 eV (79%), against measurements that we had marked beforehand as weak.", "In random samples, the differences between a case's states and tops moved by a mean 0.01 eV (1% of their mean size) and at most 0.10 eV, in 174 cases, with two more k-points each way in rev-vdW-DF2. Lone atoms' formation energies then moved by a mean 0.01 eV (1% of their mean size) and at most 0.14 eV, in 171 cases. The Bader charges' grid wasn't tested.", "Our DFT code, a second code with its own datasets, differed on the energies between states and tops by a mean 0.02 eV (1% of their mean size) and at most 0.14 eV, in 122 cases, and in r²SCAN+rVV10 by a mean 0.02 eV (1% of their mean size) and at most 0.15 eV, in 122 cases. It didn't repeat the formation energies.", "On lattice sites, a larger slab moved those differences in rev-vdW-DF2 by a mean 0.11 eV (13% of their mean size) and at most 0.53 eV, in 18 cases, and the formation energies by a mean 0.09 eV (5% of their mean size) and at most 0.59 eV, in 20 cases.", "Between the atoms, a larger slab moved those differences in rev-vdW-DF2 by a mean 0.08 eV (4% of their mean size) and at most 0.37 eV, in 9 cases, and the formation energies by a mean 0.05 eV (4% of their mean size) and at most 0.20 eV, in 9 cases.", "With three times the starts, on the same potential, 1 of 119 states and 1 of 15 tops were new or over 0.05 eV lower."], "sites": [{"site_under_the_outermost_atoms_Å": 0.0, "the_guest_lies": "in the site", "formation_energy_eV": {"rev-vdW-DF2": 0.15, "RPBE": 0.16, "BEEF-vdW": 0.18, "r²SCAN+rVV10": 0.19, "range": "0.04 eV, 24% of their mean size", "signs": "agree"}, "energy_over_that_at_4.6_Å_eV": {"rev-vdW-DF2": 0.17, "RPBE": 0.18, "BEEF-vdW": 0.2, "r²SCAN+rVV10": 0.21, "range": "0.04 eV, 21% of their mean size", "signs": "agree"}, "in_rev-vdW-DF2": {"move_off_the_site_Å": 0.02, "height_over_the_clean_face's_outermost_atoms_Å": -0.02, "nearest_neighbours_Å": {"Nb": [2.78, 2.78, 2.86, 2.86, 2.86, 2.86, 3.21, 3.21, 3.26, 3.26]}, "bader_charge_e": -0.17, "largest_move_of_a_film_atom_Å": 0.03, "it_and_its_neighbours_Å": "Ta 0.00 0.00 -0.02; Nb 1.35 -0.95 -2.25; Nb -1.35 0.95 -2.25; Nb -0.01 -2.86 0.01; Nb 0.01 2.86 0.01; Nb -2.69 -0.96 0.01; Nb 2.69 0.96 0.01; Nb -1.34 -1.90 -2.24; Nb 1.34 1.90 -2.24; Nb 2.66 -1.88 0.00; Nb -2.66 1.88 0.00"}}, {"site_under_the_outermost_atoms_Å": 2.2, "the_guest_lies": "in the site", "formation_energy_eV": {"rev-vdW-DF2": -0.04, "RPBE": -0.04, "BEEF-vdW": -0.04, "r²SCAN+rVV10": -0.05, "range": "0.01 eV, of values near zero", "signs": "agree"}, "energy_over_that_at_4.6_Å_eV": {"rev-vdW-DF2": -0.02, "RPBE": -0.02, "BEEF-vdW": -0.02, "r²SCAN+rVV10": -0.02, "range": "0.00 eV, of values near zero", "signs": "too near zero to tell"}, "in_rev-vdW-DF2": {"move_off_the_site_Å": 0.01, "height_over_the_clean_face's_outermost_atoms_Å": -2.24, "nearest_neighbours_Å": {"Nb": [2.8, 2.8, 2.85, 2.85, 2.85, 2.85, 2.86, 2.87, 3.2, 3.21, 3.28, 3.28, 3.28, 3.28]}, "bader_charge_e": 0.01, "largest_move_of_a_film_atom_Å": 0.04, "it_and_its_neighbours_Å": "Ta 0.00 0.00 -2.24; Nb -1.35 0.95 0.02; Nb 1.35 -0.95 0.02; Nb 0.00 2.85 -2.25; Nb 2.69 0.95 -2.25; Nb -2.69 -0.95 -2.25; Nb 0.00 -2.85 -2.25; Nb 1.35 -0.95 -4.58; Nb -1.35 0.95 -4.58; Nb 1.33 1.88 -0.01; Nb -1.33 -1.88 -0.01; Nb -2.67 1.89 -2.24; Nb 2.68 -1.89 -2.24; Nb -1.33 -1.89 -4.57; Nb 1.33 1.89 -4.57"}}, {"site_under_the_outermost_atoms_Å": 4.6, "the_guest_lies": "in the site", "formation_energy_eV": {"rev-vdW-DF2": -0.02, "RPBE": -0.02, "BEEF-vdW": -0.02, "r²SCAN+rVV10": -0.02, "range": "0.00 eV, of values near zero", "signs": "too near zero to tell"}, "in_rev-vdW-DF2": {"move_off_the_site_Å": 0.01, "height_over_the_clean_face's_outermost_atoms_Å": -4.57, "nearest_neighbours_Å": {"Nb": [2.86, 2.86, 2.86, 2.86, 2.86, 2.86, 2.86, 2.86, 3.27, 3.27, 3.27, 3.28, 3.28, 3.28]}, "bader_charge_e": -0.09, "largest_move_of_a_film_atom_Å": 0.02, "it_and_its_neighbours_Å": "Ta 0.00 0.00 -4.57; Nb 1.35 -0.95 -6.91; Nb 0.00 -2.86 -4.58; Nb -1.35 0.96 -6.91; Nb -2.69 -0.95 -4.58; Nb 0.00 2.86 -4.58; Nb 2.69 0.96 -4.58; Nb -1.34 0.95 -2.24; Nb 1.35 -0.95 -2.24; Nb -2.67 1.89 -4.58; Nb 2.67 -1.89 -4.58; Nb -1.34 -1.89 -6.89; Nb 1.34 1.89 -6.89; Nb 1.34 1.89 -2.25; Nb -1.34 -1.89 -2.25"}}], "run_times": ["rev-vdW-DF2 single points on a crystal at several volumes in VASP, 2 runs (1 atoms): 382 to 398 s each on 16 vCPUs (AMD EPYC).", "RPBE single points on a crystal at several volumes in VASP, 2 runs (1 atoms): 25 s each on 16 vCPUs (AMD EPYC, Intel Xeon).", "BEEF-vdW single points on a crystal at several volumes in VASP, 2 runs (1 atoms): 380 to 386 s each on 16 vCPUs (AMD EPYC).", "r²SCAN+rVV10 single points on a crystal at several volumes in VASP, 2 runs (1 atoms): 96 to 97 s each on 16 vCPUs (AMD EPYC).", "a search with the learned potential PET-MAD, 4 runs (48 atoms): 41 to 98 s each on 16 vCPUs (AMD EPYC).", "rev-vdW-DF2 relaxation of a slab in VASP, with the learned potential PET-MAD choosing the steps, 5 runs (48 atoms): 952 to 1,862 s each on 16 vCPUs (AMD EPYC).", "rev-vdW-DF2 single point on a slab in VASP, with Bader's charges by critic2, 4 runs (48 atoms): 731 to 1,199 s each on 16 vCPUs (AMD EPYC, Intel Xeon).", "RPBE, BEEF-vdW and r²SCAN+rVV10 single points on a slab in VASP, 4 runs (48 atoms): 2,361 to 4,356 s each on 16 vCPUs (AMD EPYC).", "rev-vdW-DF2 test for spin in VASP, 4 runs (48 atoms): 1,366 to 2,120 s each on 16 vCPUs (AMD EPYC)."]}